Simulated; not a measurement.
{"formula": "Y2Pt5B", "space_group": "Cm", "property": "optical response and colour of a metal", "method": {"name": "r²SCAN", "program": "dft", "known_error": "In our tests on 21 metals, its reflectance near 633 nm missed the measured one by 4 percentage points in the median, but by 19 to 28 in copper, TiN and AuAl₂, and in an earlier test by 38 in VN."}, "notes": ["The spectrum is that of independent particles, without local fields or spin–orbit coupling. The free electrons' damping isn't calculated, but taken as 0.1 eV. The transitions between bands are smeared by 0.1 eV, and their lifetimes, which would smooth peaks and dips, are left out.", "A reflectance is a flat surface's at normal incidence, and the colour is that of its mirror reflection in daylight. They and ε are means over polarisations. The film is free-standing and has that mean ε, and the sunlight is AM1.5G. The sphere is far smaller than the wavelength, and a value for a range is a mean over photon energy.", "The lowest plasmon is taken as the first energy at which ε₁ rises through zero with an ε₂ under 2, or under 5 if that zero is sharp."], "structure": {"cell": {"a": 10.088, "b": 5.734, "c": 5.752, "beta": 119.43}, "sites": [["Y", "2a", 0, 0, 0], ["Y", "2a", 0.4994, 0, 0.4663], ["Pt", "2a", 0.0281, 0, 0.5284], ["Pt", "4b", 0.2454, 0.2439, 0.9698], ["Pt", "4b", 0.2569, 0.2467, 0.4926], ["B", "2a", 0.7901, 0, 0.2557]], "relaxed_in": "r²SCAN", "starting_structure": "a calculated one from the Alexandria database"}, "values": {"unscreened_plasma_energy_of_free_electrons_eV": 3.61, "least_unscreened_plasma_energy_over_polarisations_eV": 2.92, "polarisation_of_plasmon_and_onset": "in the direction in which the crystal conducts best", "lowest_plasmon_eV": null, "interband_onset_eV": null, "reflectance_percent": {"450 nm": 50, "550 nm": 54, "633 nm": 55, "650 nm": 55}, "permittivity_at_633_nm": {"ε1": -0.73, "ε2": 20}, "interband_ε2": {"0.5 eV": 50, "0.75 eV": 47, "1 eV": 39, "1.25 eV": 39, "1.5 eV": 27, "2 eV": 20, "3 eV": 12, "5 eV": 8.8}, "plasmonic_quality_−ε1/ε2_at_633_nm": 0.04, "colour_CIELAB": {"L*": 78, "a*": -1, "b*": 4, "C*": 4}, "sunlight_absorbed_by_an_opaque_piece_percent": 42, "daylight_through_a_10_nm_film_percent": 24, "width_of_hyperbolic_range_eV": 0.0, "absorption_of_a_small_sphere_in_water_um2_per_um3": {"400 to 700 nm": 17, "700 to 1350 nm": 4.7}, "mean_interband_ε2_from_800_to_2500_nm": 41}, "ground_state": {"method": "r²SCAN", "program": "dft", "energy_above_hull_meV_per_atom": 65, "magnetic_order": "none"}, "notes_on_the_results": {"notes": ["The free electrons' plasma energy is 3.61 eV (3.9 along b, 3.9 nearly perpendicular to the ab plane and 2.9 at 6° from a). The plasmon is given for light polarised in the direction in which the crystal conducts best. That polarisation's ε₁ first rises through zero at 0.50 eV, but with an ε₂ of 56 that is too damped to count as a plasmon. That polarisation has no plasmon up to 24 eV.", "Up to 8 eV, the mean ε₂ of the transitions between bands has a local peak of 56 at 0.6 eV. For light polarised in the direction in which the crystal conducts best, the ε₂ of the transitions between bands is already over 1 at 0.3 eV, the lowest energy that is looked at, so no onset is given.", "At 633 nm, by axis, ε is −4.9 + 19i at 49° from c, 1.2 + 19i at 19° from a and 1.4 + 22i along b. Depending on the polarisation, the reflectance runs from 53 to 56%, a contrast of 3 points.", "The absorption of a small sphere of it in water has no strong, clear peak between 0.5 and 5 eV, but rises to 54 μm² per μm³ by 5 eV. The sphere's plasmon needs ε₁ near −3.5 and a small ε₂.", "From 2.38 eV to 5.43 eV, ε₁ is negative for one polarisation and positive for another, and that is the widest of several such stretches. But to count as hyperbolic it has to be larger in size than ε₂ in both, and no such range is 0.05 eV wide. Within that stretch it comes nearest at 3.07 eV, where ε is −3.6 + 12i at 17° from c and 3.0 + 9.4i at 12° from a."]}, "run_times": {"this_property": ["r²SCAN single point with independent-particle optics (8 atoms, 448 k-points, 136 bands, k·p interpolation between the k-points): 3.2 min on 4 vCPUs (AMD EPYC)."]}}